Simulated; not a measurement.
{"material": "amorphous Ta₀.₉Ca₀.₁O₂.₃₅ on SiGe₃", "family": "amorphous insulators on silicon, germanium and other cubic channels", "design": {"channel": "SiGe3", "host": "Ta", "guest": "Ca", "share": 0.1, "nitrogen": 0}, "what": "one periodic stack of amorphous Ta₀.₉Ca₀.₁O₂.₃₅ and SiGe₃(001), with two interfaces", "formula": "Ca4Ta32Ge64O100Si24", "method": "A stack is periodic, with two abrupt interfaces on SiGe₃(001), and has no native oxide, interlayer, hydrogen or fixed charge. The insulator has just enough extra anions to take the electrons of the faces' cut bonds. The channel is an unstrained, ordered cell of eight atoms, and not a random alloy. The insulator was melted and quenched between the faces by the learned potential PET-MAD, with every mass set to 25 u, under restraints that keep the channel whole, its back bonds free of anions, the anions apart and the film unpolarised. Then r²SCAN relaxed it for up to about eight steps at one k-point, with the channel's inner planes held, and lined up the two sides by the potentials at their atoms. The insulator's edges are medians over 6 cells of the glass alone, which PET-MAD quenched and r²SCAN relaxed. They are from PBE0 with 1/ε∞ of exact exchange, in one snapshot of PET-MAD's zero-point and 300 K vibrations. The channel's edges are HSE06's at r²SCAN's lattice, with the valence edge raised as spin–orbit coupling raises r²SCAN's. The code is our DFT code, but for the channel's lattice and spin–orbit shift and the glass's ε∞, which are VASP's.", "check_against_measurements": {"summary": "This method failed its check, against internal photoemission from one group on 12 channels and photoemission from seven groups on silicon. Between channels, a change in the insulator's conduction edge over the channel's valence edge was 0.68 eV off (root mean square), where 0.5 was allowed and predicting no change gives 0.70. A change of insulator was 0.69 eV off for electrons, against 0.64, and 0.87 for holes, against 0.92. Without silica, both were about twice as far off as predicting no change. Against internal photoemission, the conduction edges of insulators other than silica lay 0.5 eV too low on silicon, on average, and 0.5 eV too high on germanium. Barriers for holes were 0.7 eV too high on average, and Al₂O₃'s and HfO₂'s on silicon 0.9 to 2.3 eV too high. Nine of the alloy channels weren't compared, SiGe among them. The channel's gap, which the barrier for electrons subtracts, is unchecked, as are the density, the permittivity and the bonds.", "properties": {}}, "caveats": ["The potential feels no long-range field, and it sets where the ions near the interface end up, and so the interface's dipole. Melting eight pairs again in r²SCAN moved their mean barriers by up to 0.7 eV, and the standard errors leave that out.", "A stack has a gap if r²SCAN gives it over 0.3 eV at its one k-point. The others are averaged in, and the mean is unsound if they are the majority.", "By our own rule, a cell is partly crystallised if its cations' strongest Bragg peak is over half a perfect crystal's. Glassy ones have 0.15 to 0.4 of it, and some lie between.", "The hybrid's gaps of these glasses can miss those of real films by about 2 eV either way. Silica's is 9.9 eV against a measured 8.9 (Afanas'ev and Stesmans, 2000)."], "this_stack": {"electron_barrier_ev": 1.194, "hole_barrier_ev": 3.716, "r2scan_gap_at_one_k_point_ev": 1.271}, "mean_of_all_stacks": {"electron_barrier_ev": 1.217, "hole_barrier_ev": 3.693, "percent_with_a_gap": 100.0}, "partly_crystallised": false, "strongest_bragg_peak_of_the_cations": 0.209, "mean_atom_of_the_channel_faces": {"bonds_to_insulator_anions": 2.125, "bonds_to_insulator_cations": 0.0, "bonds_along_the_face": 0.0, "share_with_under_four_bonds": 0.0}, "largest_force_left_ev_angstrom": 0.142, "quench_ps": 13.8, "structure_from_learned_potential": {"lattice_angstrom": [[11.229, 0.0, 0.0], [0.0, 11.229, 0.0], [0.0, 0.0, 32.393]], "sites_fractional": [["Ge", 0.9719, 0.981, 0.4314], ["Ge", 0.2745, 0.2764, 0.4307], ["Ge", 0.0018, 0.4728, 0.4293], ["Ge", 0.2686, 0.7704, 0.4388], ["Ge", 0.5003, 0.9705, 0.4367], ["Ge", 0.7767, 0.2726, 0.4274], ["Ge", 0.4781, 0.4907, 0.4278], ["Ge", 0.7715, 0.7534, 0.436], ["Ge", 0.3831, 0.1172, 0.3944], ["Ge", 0.3619, 0.6303, 0.3884], ["Ge", 0.87, 0.119, 0.3854], ["Ge", 0.8826, 0.6208, 0.391], ["Si", 0.1362, 0.372, 0.3842], ["Si", 0.1315, 0.8801, 0.3935], ["Si", 0.6267, 0.382, 0.3892], ["Si", 0.6315, 0.8645, 0.3906], ["Si", 0.2508, 0.0018, 0.3494], ["Si", 0.2495, 0.5028, 0.3448], ["Si", 0.7433, 0.9938, 0.3464], ["Si", 0.7522, 0.5017, 0.3476], ["Ge", 0.0018, 0.2479, 0.3457], ["Ge", 0.0069, 0.754, 0.3491], ["Ge", 0.5026, 0.2489, 0.3488], ["Ge", 0.5004, 0.7487, 0.3475], ["Ge", 0.1264, 0.1236, 0.3033], ["Ge", 0.3736, 0.3764, 0.3033], ["Ge", 0.1264, 0.6236, 0.3033], ["Ge", 0.3736, 0.8764, 0.3033], ["Ge", 0.6264, 0.1236, 0.3033], ["Ge", 0.8736, 0.3764, 0.3033], ["Ge", 0.6264, 0.6236, 0.3033], ["Ge", 0.8736, 0.8764, 0.3033], ["Ge", 0.0014, 0.9986, 0.259], ["Ge", 0.2486, 0.2514, 0.259], ["Ge", 0.0014, 0.4986, 0.259], ["Ge", 0.2486, 0.7514, 0.259], ["Ge", 0.5014, 0.9986, 0.259], ["Ge", 0.7486, 0.2514, 0.259], ["Ge", 0.5014, 0.4986, 0.259], ["Ge", 0.7486, 0.7514, 0.259], ["Ge", 0.3736, 0.1236, 0.2157], ["Ge", 0.3736, 0.6236, 0.2157], ["Ge", 0.8736, 0.1236, 0.2157], ["Ge", 0.8736, 0.6236, 0.2157], ["Si", 0.1264, 0.3764, 0.2157], ["Si", 0.1264, 0.8764, 0.2157], ["Si", 0.6264, 0.3764, 0.2157], ["Si", 0.6264, 0.8764, 0.2157], ["Si", 0.2486, 0.9986, 0.1733], ["Si", 0.2486, 0.4986, 0.1733], ["Si", 0.7486, 0.9986, 0.1733], ["Si", 0.7486, 0.4986, 0.1733], ["Ge", 0.0014, 0.2514, 0.1733], ["Ge", 0.0014, 0.7514, 0.1733], ["Ge", 0.5014, 0.2514, 0.1733], ["Ge", 0.5014, 0.7514, 0.1733], ["Ge", 0.1264, 0.1236, 0.13], ["Ge", 0.3736, 0.3764, 0.13], ["Ge", 0.1264, 0.6236, 0.13], ["Ge", 0.3736, 0.8764, 0.13], ["Ge", 0.6264, 0.1236, 0.13], ["Ge", 0.8736, 0.3764, 0.13], ["Ge", 0.6264, 0.6236, 0.13], ["Ge", 0.8736, 0.8764, 0.13], ["Ge", 0.0081, 0.9904, 0.0836], ["Ge", 0.2578, 0.2481, 0.0857], ["Ge", 0.0008, 0.4995, 0.0834], ["Ge", 0.2523, 0.7537, 0.0835], ["Ge", 0.4997, 0.9996, 0.0863], ["Ge", 0.755, 0.2537, 0.0831], ["Ge", 0.5065, 0.4941, 0.0838], ["Ge", 0.7572, 0.7473, 0.0831], ["Ge", 0.3627, 0.1063, 0.0406], ["Ge", 0.3793, 0.6224, 0.0419], ["Ge", 0.8816, 0.1174, 0.0412], ["Ge", 0.8679, 0.6087, 0.0347], ["Si", 0.1476, 0.3858, 0.0442], ["Si", 0.1429, 0.8827, 0.0356], ["Si", 0.6409, 0.3859, 0.0365], ["Si", 0.6345, 0.8871, 0.0446], ["Si", 0.2283, 0.0201, 0.9771], ["Si", 0.2452, 0.522, 0.9959], ["Si", 0.7357, 0.0188, 0.9976], ["Si", 0.6909, 0.5454, 0.9791], ["Ge", 0.0418, 0.2339, 0.0082], ["Ge", 0.0322, 0.7224, 0.9973], ["Ge", 0.5256, 0.2171, 0.0071], ["Ge", 0.5162, 0.7523, 0.0044], ["O", 0.0216, 0.0661, 0.9], ["O", 0.4667, 0.5772, 0.549], ["O", 0.5965, 0.608, 0.7264], ["O", 0.1479, 0.4083, 0.7228], ["Ta", 0.7541, 0.0879, 0.7835], ["O", 0.1177, 0.6707, 0.7269], ["O", 0.384, 0.8748, 0.4527], ["O", 0.566, 0.5048, 0.9547], ["O", 0.5827, 0.0126, 0.6496], ["O", 0.143, 0.6135, 0.9796], ["Ta", 0.2532, 0.884, 0.8208], ["O", 0.3608, 0.295, 0.679], ["O", 0.5801, 0.0796, 0.7721], ["O", 0.7552, 0.2063, 0.4778], ["Ta", 0.0369, 0.8877, 0.9076], ["O", 0.3843, 0.378, 0.4489], ["Ta", 0.0064, 0.5287, 0.7257], ["O", 0.7011, 0.9578, 0.834], ["Ta", 0.7294, 0.9654, 0.8968], ["O", 0.6716, 0.4516, 0.5251], ["O", 0.7523, 0.7021, 0.8574], ["O", 0.7574, 0.1299, 0.8966], ["Ca", 0.3449, 0.7518, 0.5418], ["O", 0.7141, 0.6385, 0.5731], ["O", 0.3435, 0.8615, 0.8749], ["Ta", 0.2446, 0.2508, 0.6382], ["O", 0.1351, 0.2664, 0.8141], ["Ta", 0.4979, 0.0977, 0.8273], ["O", 0.1902, 0.5069, 0.8472], ["O", 0.1868, 0.2589, 0.4763], ["O", 0.226, 0.7241, 0.8055], ["O", 0.9738, 0.6424, 0.5912], ["Ta", 0.4619, 0.3983, 0.9303], ["O", 0.0013, 0.2515, 0.5302], ["O", 0.045, 0.4368, 0.5708], ["O", 0.12, 0.8069, 0.8666], ["O", 0.2313, 0.7197, 0.4862], ["O", 0.5128, 0.0304, 0.5685], ["O", 0.3265, 0.1342, 0.6086], ["O", 0.8842, 0.6432, 0.7227], ["O", 0.9794, 0.0676, 0.478], ["Ta", 0.7285, 0.7072, 0.7096], ["Ta", 0.0421, 0.2275, 0.9139], ["O", 0.8846, 0.4025, 0.7229], ["O", 0.6604, 0.2062, 0.8257], ["Ta", 0.4403, 0.9147, 0.9171], ["O", 0.4585, 0.3457, 0.5912], ["O", 0.6897, 0.8796, 0.5885], ["O", 0.2271, 0.4242, 0.6241], ["O", 0.3846, 0.5066, 0.7152], ["Ca", 0.958, 0.0913, 0.689], ["O", 0.458, 0.2561, 0.9578], ["Ta", 0.09, 0.6351, 0.8275], ["O", 0.2377, 0.6124, 0.5788], ["O", 0.9831, 0.5951, 0.8746], ["O", 0.7767, 0.139, 0.7309], ["O", 0.5734, 0.0022, 0.4832], ["Ta", 0.8209, 0.6164, 0.6138], ["O", 0.7865, 0.9633, 0.9546], ["O", 0.3993, 0.9705, 0.8117], ["O", 0.367, 0.0222, 0.682], ["O", 0.0351, 0.5359, 0.7855], ["O", 0.5332, 0.5781, 0.4679], ["O", 0.0171, 0.5184, 0.6634], ["Ta", 0.1133, 0.5681, 0.6142], ["Ta", 0.1277, 0.3689, 0.5161], ["Ta", 0.375, 0.4827, 0.5854], ["Ca", 0.6507, 0.3308, 0.5796], ["O", 0.9845, 0.3022, 0.9623], ["O", 0.1621, 0.9298, 0.9436], ["O", 0.4378, 0.5636, 0.6348], ["Ca", 0.5723, 0.1465, 0.7039], ["O", 0.1597, 0.7086, 0.6466], ["O", 0.7802, 0.0008, 0.5264], ["O", 0.7392, 0.6883, 0.4839], ["O", 0.4334, 0.7991, 0.9595], ["O", 0.9168, 0.2651, 0.6497], ["Ta", 0.8226, 0.5751, 0.8832], ["O", 0.654, 0.6829, 0.9877], ["O", 0.7302, 0.7491, 0.7708], ["O", 0.7848, 0.5417, 0.9392], ["O", 0.875, 0.8674, 0.4487], ["O", 0.136, 0.007, 0.8267], ["O", 0.0752, 0.1066, 0.749], ["Ta", 0.4282, 0.0022, 0.6216], ["Ta", 0.9553, 0.3005, 0.5915], ["Ta", 0.0483, 0.1347, 0.8035], ["O", 0.1837, 0.2852, 0.892], ["O", 0.8941, 0.3654, 0.4443], ["O", 0.8848, 0.1761, 0.8115], ["Ta", 0.2439, 0.0554, 0.7204], ["O", 0.8435, 0.0152, 0.6409], ["O", 0.6678, 0.3015, 0.6696], ["O", 0.8203, 0.7541, 0.6482], ["O", 0.5238, 0.0459, 0.8828], ["O", 0.9201, 0.2947, 0.8835], ["O", 0.8651, 0.9575, 0.7806], ["Ta", 0.4737, 0.6352, 0.6857], ["O", 0.5507, 0.7879, 0.5267], ["O", 0.3279, 0.3967, 0.7889], ["O", 0.9609, 0.7468, 0.8099], ["O", 0.6183, 0.3345, 0.9009], ["O", 0.8758, 0.8909, 0.8792], ["O", 0.8202, 0.2126, 0.568], ["O", 0.3219, 0.463, 0.9581], ["O", 0.244, 0.9184, 0.7579], ["O", 0.2699, 0.4058, 0.5402], ["Ta", 0.6214, 0.6034, 0.5181], ["O", 0.3614, 0.7557, 0.6983], ["Ta", 0.8633, 0.1369, 0.5135], ["O", 0.3669, 0.8644, 0.605], ["Ta", 0.3036, 0.3698, 0.7316], ["O", 0.3162, 0.187, 0.7457], ["O", 0.3991, 0.4166, 0.8768], ["O", 0.1002, 0.2265, 0.6037], ["Ta", 0.6181, 0.935, 0.538], ["O", 0.7303, 0.8773, 0.7055], ["O", 0.1437, 0.1432, 0.9725], ["O", 0.1615, 0.1639, 0.6786], ["O", 0.7755, 0.4487, 0.8511], ["O", 0.6326, 0.1147, 0.9848], ["Ta", 0.8059, 0.3829, 0.6715], ["Ta", 0.7261, 0.9097, 0.6452], ["O", 0.5962, 0.7383, 0.6648], ["Ta", 0.8119, 0.8185, 0.8128], ["O", 0.749, 0.5482, 0.6659], ["Ta", 0.7428, 0.2814, 0.8703], ["O", 0.6056, 0.8607, 0.9118], ["O", 0.9832, 0.7758, 0.9464], ["O", 0.1277, 0.9345, 0.6892], ["O", 0.3556, 0.0278, 0.9505], ["Ta", 0.2714, 0.3597, 0.843], ["O", 0.0757, 0.4853, 0.4787], ["Ta", 0.1944, 0.7821, 0.696], ["O", 0.8286, 0.4298, 0.6085], ["O", 0.3866, 0.2121, 0.8343]]}, "structure_after_r2scan": {"lattice_angstrom": [[11.229, 0.0, 0.0], [0.0, 11.229, 0.0], [0.0, 0.0, 32.393]], "sites_fractional": [["Ge", 0.9632, 0.9795, 0.4314], ["Ge", 0.2663, 0.2792, 0.4311], ["Ge", 0.9911, 0.4721, 0.4301], ["Ge", 0.2585, 0.7703, 0.4369], ["Ge", 0.4847, 0.9725, 0.4361], ["Ge", 0.7688, 0.2731, 0.4271], ["Ge", 0.4664, 0.4896, 0.4279], ["Ge", 0.7608, 0.759, 0.436], ["Ge", 0.3744, 0.1206, 0.3946], ["Ge", 0.356, 0.63, 0.3878], ["Ge", 0.8642, 0.1197, 0.3858], ["Ge", 0.8738, 0.6221, 0.3928], ["Si", 0.1301, 0.3764, 0.3853], ["Si", 0.1247, 0.8817, 0.3933], ["Si", 0.6212, 0.3849, 0.3904], ["Si", 0.6231, 0.8695, 0.3916], ["Si", 0.2476, 0.0012, 0.3488], ["Si", 0.2466, 0.5011, 0.3441], ["Si", 0.7404, 0.9926, 0.3461], ["Si", 0.7499, 0.5006, 0.3475], ["Ge", 0.0005, 0.2474, 0.346], ["Ge", 0.0027, 0.752, 0.3492], ["Ge", 0.5004, 0.2491, 0.349], ["Ge", 0.4987, 0.7479, 0.3473], ["Ge", 0.1264, 0.1236, 0.3033], ["Ge", 0.3736, 0.3764, 0.3033], ["Ge", 0.1264, 0.6236, 0.3033], ["Ge", 0.3736, 0.8764, 0.3033], ["Ge", 0.6264, 0.1236, 0.3033], ["Ge", 0.8736, 0.3764, 0.3033], ["Ge", 0.6264, 0.6236, 0.3033], ["Ge", 0.8736, 0.8764, 0.3033], ["Ge", 0.0014, 0.9986, 0.259], ["Ge", 0.2486, 0.2514, 0.259], ["Ge", 0.0014, 0.4986, 0.259], ["Ge", 0.2486, 0.7514, 0.259], ["Ge", 0.5014, 0.9986, 0.259], ["Ge", 0.7486, 0.2514, 0.259], ["Ge", 0.5014, 0.4986, 0.259], ["Ge", 0.7486, 0.7514, 0.259], ["Ge", 0.3736, 0.1236, 0.2157], ["Ge", 0.3736, 0.6236, 0.2157], ["Ge", 0.8736, 0.1236, 0.2157], ["Ge", 0.8736, 0.6236, 0.2157], ["Si", 0.1264, 0.3764, 0.2157], ["Si", 0.1264, 0.8764, 0.2157], ["Si", 0.6264, 0.3764, 0.2157], ["Si", 0.6264, 0.8764, 0.2157], ["Si", 0.2486, 0.9986, 0.1733], ["Si", 0.2486, 0.4986, 0.1733], ["Si", 0.7486, 0.9986, 0.1733], ["Si", 0.7486, 0.4986, 0.1733], ["Ge", 0.0014, 0.2514, 0.1733], ["Ge", 0.0014, 0.7514, 0.1733], ["Ge", 0.5014, 0.2514, 0.1733], ["Ge", 0.5014, 0.7514, 0.1733], ["Ge", 0.1264, 0.1236, 0.13], ["Ge", 0.3736, 0.3764, 0.13], ["Ge", 0.1264, 0.6236, 0.13], ["Ge", 0.3736, 0.8764, 0.13], ["Ge", 0.6264, 0.1236, 0.13], ["Ge", 0.8736, 0.3764, 0.13], ["Ge", 0.6264, 0.6236, 0.13], ["Ge", 0.8736, 0.8764, 0.13], ["Ge", 0.0053, 0.9911, 0.0852], ["Ge", 0.2566, 0.2481, 0.0871], ["Ge", 0.9972, 0.5011, 0.0844], ["Ge", 0.25, 0.7541, 0.0844], ["Ge", 0.4962, 0.001, 0.087], ["Ge", 0.7509, 0.2563, 0.0838], ["Ge", 0.5039, 0.4953, 0.0845], ["Ge", 0.7552, 0.7457, 0.0835], ["Ge", 0.3537, 0.1039, 0.0417], ["Ge", 0.3717, 0.6195, 0.0427], ["Ge", 0.8733, 0.1146, 0.0439], ["Ge", 0.8575, 0.6019, 0.0349], ["Si", 0.1405, 0.3819, 0.0464], ["Si", 0.1321, 0.878, 0.0371], ["Si", 0.6314, 0.3837, 0.0362], ["Si", 0.6259, 0.8818, 0.0458], ["Si", 0.21, 0.0105, 0.9821], ["Si", 0.2326, 0.5178, 0.9989], ["Si", 0.7246, 0.0175, 0.0021], ["Si", 0.6714, 0.5342, 0.9802], ["Ge", 0.0311, 0.2306, 0.0125], ["Ge", 0.0199, 0.7176, 0.0023], ["Ge", 0.5144, 0.216, 0.0101], ["Ge", 0.5064, 0.7484, 0.005], ["O", 0.9908, 0.0552, 0.9063], ["O", 0.4391, 0.5805, 0.5494], ["O", 0.5669, 0.6206, 0.7299], ["O", 0.1222, 0.4131, 0.7214], ["Ta", 0.7277, 0.0796, 0.7916], ["O", 0.0857, 0.675, 0.7238], ["O", 0.3736, 0.8724, 0.453], ["O", 0.5437, 0.4986, 0.9559], ["O", 0.5487, 0.0041, 0.6502], ["O", 0.1321, 0.6121, 0.9839], ["Ta", 0.228, 0.8749, 0.8227], ["O", 0.325, 0.2981, 0.6786], ["O", 0.5585, 0.0614, 0.7759], ["O", 0.7379, 0.208, 0.4782], ["Ta", 0.0237, 0.8754, 0.9107], ["O", 0.3786, 0.3753, 0.4516], ["Ta", 0.9802, 0.5301, 0.7252], ["O", 0.6835, 0.9499, 0.8391], ["Ta", 0.7233, 0.958, 0.9028], ["O", 0.6512, 0.4625, 0.5192], ["O", 0.7296, 0.6926, 0.8583], ["O", 0.7248, 0.1218, 0.8998], ["Ca", 0.3147, 0.7523, 0.5403], ["O", 0.6773, 0.6385, 0.5743], ["O", 0.3161, 0.8558, 0.877], ["Ta", 0.2081, 0.2528, 0.6394], ["O", 0.0968, 0.2396, 0.8222], ["Ta", 0.4635, 0.0903, 0.8285], ["O", 0.1607, 0.4956, 0.8505], ["O", 0.174, 0.2585, 0.4764], ["O", 0.2033, 0.7157, 0.8059], ["O", 0.9354, 0.6394, 0.5909], ["Ta", 0.4401, 0.3901, 0.9316], ["O", 0.9786, 0.2482, 0.5314], ["O", 0.0137, 0.4353, 0.5712], ["O", 0.1001, 0.7855, 0.8698], ["O", 0.2121, 0.7198, 0.4837], ["O", 0.4907, 0.0392, 0.57], ["O", 0.2959, 0.142, 0.6087], ["O", 0.8518, 0.6394, 0.7245], ["O", 0.9648, 0.0646, 0.479], ["Ta", 0.6995, 0.7105, 0.7114], ["Ta", 0.0158, 0.2176, 0.9188], ["O", 0.8614, 0.4015, 0.7219], ["O", 0.6246, 0.1955, 0.8288], ["Ta", 0.413, 0.9114, 0.9194], ["O", 0.4464, 0.354, 0.5894], ["O", 0.6649, 0.8808, 0.5878], ["O", 0.1962, 0.4251, 0.6243], ["O", 0.3662, 0.5033, 0.719], ["Ca", 0.929, 0.0937, 0.6906], ["O", 0.4437, 0.2509, 0.9604], ["Ta", 0.0697, 0.6256, 0.8292], ["O", 0.2086, 0.6112, 0.5782], ["O", 0.9563, 0.5841, 0.8751], ["O", 0.761, 0.1222, 0.7386], ["O", 0.5479, 0.0122, 0.4845], ["Ta", 0.785, 0.6114, 0.6142], ["O", 0.779, 0.9597, 0.9596], ["O", 0.3762, 0.9553, 0.8127], ["O", 0.3284, 0.016, 0.6812], ["O", 0.0155, 0.5337, 0.7845], ["O", 0.503, 0.588, 0.4684], ["O", 0.9916, 0.5227, 0.6628], ["Ta", 0.08, 0.5645, 0.6115], ["Ta", 0.1066, 0.3612, 0.5158], ["Ta", 0.351, 0.4836, 0.5854], ["Ca", 0.6072, 0.3056, 0.5551], ["O", 0.9678, 0.296, 0.9673], ["O", 0.1499, 0.9244, 0.9447], ["O", 0.4036, 0.5617, 0.6367], ["Ca", 0.5693, 0.1183, 0.7082], ["O", 0.1211, 0.7136, 0.6423], ["O", 0.7547, 0.0009, 0.526], ["O", 0.714, 0.7012, 0.4845], ["O", 0.4206, 0.7887, 0.9598], ["O", 0.8749, 0.2617, 0.6494], ["Ta", 0.7974, 0.5607, 0.8832], ["O", 0.6412, 0.6734, 0.9892], ["O", 0.7136, 0.7636, 0.7725], ["O", 0.7636, 0.5298, 0.9395], ["O", 0.8708, 0.8643, 0.4504], ["O", 0.1051, 0.9906, 0.8317], ["O", 0.045, 0.1018, 0.7526], ["Ta", 0.3953, 0.0074, 0.6218], ["Ta", 0.9187, 0.3016, 0.5917], ["Ta", 0.0065, 0.1109, 0.8071], ["O", 0.156, 0.2777, 0.8971], ["O", 0.8899, 0.3586, 0.446], ["O", 0.8474, 0.1822, 0.8194], ["Ta", 0.2113, 0.0546, 0.7221], ["O", 0.8092, 0.0126, 0.6444], ["O", 0.6392, 0.2952, 0.6843], ["O", 0.7878, 0.7498, 0.6505], ["O", 0.4727, 0.0453, 0.8836], ["O", 0.8886, 0.2888, 0.8914], ["O", 0.866, 0.9673, 0.7949], ["Ta", 0.4436, 0.6348, 0.6869], ["O", 0.5214, 0.7941, 0.5277], ["O", 0.2818, 0.3883, 0.7906], ["O", 0.9407, 0.7395, 0.8119], ["O", 0.598, 0.3316, 0.9016], ["O", 0.8613, 0.8737, 0.8825], ["O", 0.7906, 0.2126, 0.5659], ["O", 0.3033, 0.4569, 0.9603], ["O", 0.2156, 0.9246, 0.7611], ["O", 0.2442, 0.3975, 0.5436], ["Ta", 0.5957, 0.6141, 0.5164], ["O", 0.3268, 0.7509, 0.6978], ["Ta", 0.8457, 0.132, 0.5125], ["O", 0.3333, 0.8724, 0.6035], ["Ta", 0.2756, 0.3697, 0.7323], ["O", 0.2876, 0.1864, 0.7454], ["O", 0.3677, 0.3945, 0.8786], ["O", 0.062, 0.2273, 0.6064], ["Ta", 0.5906, 0.9407, 0.5377], ["O", 0.6938, 0.8805, 0.7064], ["O", 0.1246, 0.1332, 0.977], ["O", 0.1274, 0.1661, 0.6809], ["O", 0.7534, 0.436, 0.8492], ["O", 0.6253, 0.1156, 0.9887], ["Ta", 0.7698, 0.3805, 0.6735], ["Ta", 0.6943, 0.9035, 0.6447], ["O", 0.5644, 0.738, 0.6654], ["Ta", 0.7948, 0.8128, 0.8177], ["O", 0.7131, 0.5453, 0.6674], ["Ta", 0.7206, 0.2735, 0.871], ["O", 0.5854, 0.8759, 0.9157], ["O", 0.9705, 0.7705, 0.9508], ["O", 0.0924, 0.9351, 0.6913], ["O", 0.3397, 0.0197, 0.9565], ["Ta", 0.236, 0.3431, 0.8455], ["O", 0.0606, 0.484, 0.4808], ["Ta", 0.1607, 0.7828, 0.6912], ["O", 0.7955, 0.4297, 0.6092], ["O", 0.3464, 0.2008, 0.8326]]}, "definitions": "The barrier for holes is the channel's valence edge less the insulator's, and that for electrons is the insulator's conduction edge less the channel's. By our own rule, the glass's valence edge passes over one filled level for every 20 anions, which in oxides usually puts it 0.2 to 0.7 eV under the highest, and with nitrogen can put it further. Its conduction edge passes over up to as many empty levels that are spread over fewer than ten atoms.", "run_times": ["r²SCAN and HSE06 on the channel's crystal in our DFT code (8 atoms): 227 s on 16 vCPUs (AMD EPYC).", "melt, quench and vibrations of the glass with PET-MAD, 6 runs (97 atoms): 1,862 to 2,019 s each on 4 vCPUs (AMD EPYC).", "r²SCAN relaxation of the glass in our DFT code, 6 runs (97 atoms): 222 to 972 s each on 16 vCPUs (Intel Xeon).", "levels of the glass in our DFT code, once with HSE06 and twice with dielectric-dependent PBE0, 6 runs (97 atoms): 283 to 725 s each on 16 vCPUs (Intel Xeon).", "melt and quench of the insulator on the channel with PET-MAD, 10 runs (224 atoms): 659 to 1,259 s each on 16 vCPUs (AMD EPYC, Intel Xeon).", "r²SCAN relaxation of the stack in our DFT code, 10 runs (224 atoms): 256 to 827 s each on 16 vCPUs (AMD EPYC, Intel Xeon)."]}